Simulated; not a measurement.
{"formula": "K2MoO2S2", "space_group": "C2/c", "property": "dielectric response", "method": {"name": "r²SCAN perturbation theory for the field, and r²SCAN+rVV10 finite displacements for the vibrations, at 0 K", "program": "dft", "known_error": "In our tests against measurements, in r²SCAN, electronic permittivities under 5, in transition metals' compounds, were typically 10% off (4 crystals), and static ones under 20 were 4% off (85, mostly measured at room temperature)."}, "notes": ["The indices and the reflectance, at normal incidence, hold well below the gap and above the vibrations, and the polarisability is by Clausius and Mossotti's relation. A single permittivity is a mean over directions, and the single index and the reflectance follow from the mean electronic permittivity. The principal indices are listed lowest first, and the birefringence is their spread.", "Tensors have x along a and y in the plane of a and b, and a Born tensor is that of the atom at its site's listed position, with a row for each direction of the field.", "The listed frequencies are harmonic, at Γ and transverse, with each degenerate set given once. Stability away from Γ wasn't calculated.", "The remaining notes are on the crystal's structure and ground state.", "The gap in r²SCAN+rVV10 is typically 20 to 30% too narrow, by our tests."], "values": {"static_permittivity": 6.21, "electronic_permittivity": 3.5, "ionic_permittivity": 2.71, "refractive_index": 1.87, "principal_refractive_indices": [1.719, 1.825, 2.051], "birefringence": 0.332, "reflectance_below_the_gap": 0.092, "electronic_polarisability_Å3_per_formula_unit": 17.0, "static_permittivity_tensor": [[6.07, 0, -0.72], [0, 5.97, 0], [-0.72, 0, 6.59]], "electronic_permittivity_tensor": [[3.21, 0, -0.5], [0, 3.33, 0], [-0.5, 0, 3.95]], "born_charges_e": [{"site": "K", "mean": 1.25, "tensor": [[1.26, 0, 0.06], [0.1, 1.26, -0.22], [0.04, -0.22, 1.24]]}, {"site": "Mo", "mean": 3.09, "tensor": [[2.95, 0, -0.56], [0, 2.66, 0], [-0.55, 0, 3.67]]}, {"site": "O", "mean": -1.5, "tensor": [[-1.78, 0.93, -0.36], [1.11, -1.51, 0.53], [-0.32, 0.3, -1.2]]}, {"site": "S", "mean": -1.3, "tensor": [[-0.96, -0.41, 0.58], [-0.22, -1.08, 0.45], [0.56, 0.89, -1.87]]}], "infrared_active_frequencies_cm-1": [93, 101, 113, 122, 124, 127, 134, 137, 142, 193, 244, 280, 294, 313, 466, 478, 850, 882], "permittivity_that_each_adds": [0.02, 0.09, 0.19, 0.22, 0.52, 0.26, 0.25, 0.06, 0.51, 0.01, 0.01, 0.0, 0.1, 0.01, 0.26, 0.04, 0.09, 0.07], "other_optical_frequencies_cm-1": [42, 72, 79, 102, 103, 116, 117, 124, 124, 134, 145, 152, 204, 250, 270, 290, 322, 467, 500, 867, 872], "highest_polar_longitudinal_frequency_cm-1": 909}, "structure": {"cell": {"a": 10.937, "b": 7.058, "c": 9.467, "beta": 120.68}, "sites": [["K", "8f", 0.2066, 0.0541, 0.3345], ["Mo", "4e", 0, 0.5731, 0.25], ["O", "8f", 0.1537, 0.4344, 0.3295], ["S", "8f", 0.0168, 0.24, 0.9475]], "relaxed_in": "r²SCAN+rVV10", "starting_structure": "a calculated one from the Materials Project"}, "ground_state": {"method": "r²SCAN+rVV10", "program": "dft", "energy_above_hull_meV_per_atom": 0, "magnetic_order": "none"}, "notes_on_the_results": {"notes": ["Of the 2.71 that the ions add to the mean permittivity, 0.52 comes from the vibration at 124 cm⁻¹ (kinetic energy 59% K, 22% S and 14% Mo), 0.51 from that at 142 cm⁻¹ (72% K and 16% Mo) and 0.26 from that at 466 cm⁻¹ (63% S and 36% Mo). The lowest vibration that adds 0.1 or more is at 113 cm⁻¹ (77% K and 17% O), and adds 0.19. The polar vibrations' mean frequency, weighted by what each adds and taken over inverse squares, is 142 cm⁻¹.", "The lowest optical vibration's kinetic energy is 36% Mo, 31% K and 25% S, and the highest one's 90% O.", "The structure's symmetry forbids piezoelectricity."]}, "run_times": {"this_property": ["r²SCAN+rVV10 finite-difference Γ-point phonons with their ground state (14 atoms, 48 k-points): 1.8 min on 16 vCPUs (Intel Xeon).", "r²SCAN DFPT permittivity and Born charges with their ground state (14 atoms, 48 k-points, further k-points of its own for the field's response): 15 s on 16 vCPUs (AMD EPYC).", "Together these used 33 vCPU-minutes."]}}